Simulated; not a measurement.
{"formula": "NaBaP3O9", "space_group": "P2_12_12_1", "property": "Bader charges", "method": {"name": "r²SCAN, with Bader's analysis of the density", "program": "our DFT code", "known_error": "In our tests on over 100 crystals, our DFT code's and VASP's mean charges of an element differed by 0.01 e in the median, and by about 0.3 e at most, in perchlorates, where our DFT code's match a calculation with all the electrons."}, "notes": ["Sites are numbered by element in the order of the structure's list, and are given only where an element's atoms differ by 0.05 e or more.", "A Bader charge is not an oxidation state: in a salt it's usually smaller, and in an alloy it also counts how the atoms share the space.", "Our own script averages the atoms' charges, and gives any maximum of the density on a bond between two like atoms of a non-metal or metalloid to those atoms.", "The remaining notes are on the crystal's structure and ground state.", "The gap in r²SCAN is typically 20 to 30% too narrow, by our tests."], "structure": {"cell": {"a": 5.773, "b": 11.09, "c": 12.32}, "sites": [["Na", "4a", 0.102, 0.0245, 0.3647], ["Ba", "4a", 0.0965, 0.3925, 0.4176], ["P", "4a", 0.09, 0.2996, 0.6854], ["P", "4a", 0.1022, 0.6512, 0.6438], ["P", "4a", 0.115, 0.9121, 0.6292], ["O", "4a", 0.0106, 0.0611, 0.9275], ["O", "4a", 0.0218, 0.999, 0.5481], ["O", "4a", 0.0846, 0.1805, 0.7593], ["O", "4a", 0.0816, 0.4028, 0.7766], ["O", "4a", 0.1062, 0.7785, 0.58], ["O", "4a", 0.1224, 0.8038, 0.8846], ["O", "4a", 0.1576, 0.062, 0.1807], ["O", "4a", 0.169, 0.3741, 0.1943], ["O", "4a", 0.1845, 0.6931, 0.1271]], "relaxed_in": "r²SCAN", "starting_structure": "a measured one from the Crystallography Open Database"}, "values": {"mean_charges_e": {"Na": 0.91, "Ba": 1.72, "P": 3.85, "O": -1.58}, "charges_of_unlike_sites_e": {"O1": -1.56, "O2": -1.57, "O3": -1.61, "O4": -1.61, "O5": -1.6, "O6": -1.57, "O7": -1.56, "O8": -1.56, "O9": -1.56}, "mean_basin_volumes_Å3": {"Na": 8.6, "Ba": 24.3, "P": 2.9, "O": 16.9}}, "ground_state": {"method": "r²SCAN", "program": "our DFT code", "energy_above_hull_meV_per_atom": 0, "magnetic_order": "none"}, "run_times": {"this_property": ["Our DFT code, r²SCAN single point with Bader charges (56 atoms, 60 k-points): 75 s on 16 vCPUs (AMD EPYC)."]}}